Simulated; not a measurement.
{"series": "A vacancy of O, in a stack of amorphous HfO₂ between TaN(001) electrodes with 4.8 more O per nm², by its depth", "what_changes": "its depth", "about": "These values are gathered from the members' own records, and the series may have further members that aren't given here. A pair of members is compared in the methods that have both. The methods disagree on it if two put it in opposite orders, each by more than any stated margin, and it's otherwise too close to tell if one is within that margin. Signs are counted likewise. A percentage is null where the mean size is within the margin. Agreement between methods doesn't show that they're right.", "quantities": [{"quantity": "the formation energy at the electrode's Fermi level, with atoms from their elements, in eV", "methods_and_checks": ["Plane-wave PAW DFT, with waves that fade out about a cutoff of 510 eV and end at 561, a shifted 2×2×1 k-mesh and 0.2 eV of Gaussian smearing, extrapolated to none. The meta-GGA r²SCAN relaxed all the atoms, and so did the screened hybrid HSE06 for a defect that was put over 3.5 Å into the oxide. The other values, with the meta-GGA LAK's and the GGA PBEsol's, are single points on r²SCAN's structures. Each functional's last run had a search for lower electronic states, and a free spin unless a note says otherwise. A hybrid gives the oxide the widest gap of these, and is the least suited to the metal. Against 10 measured barriers for electrons, in stacks with stoichiometric interfaces, HSE06 was 1.34 eV off on average (42% of their size), mostly too low. That failed our check, as it did no better between like cases than predicting no change. Against 8 measured barriers for electrons, in stacks with oxidised interfaces, HSE06 was 0.80 eV off on average (25% of their size), mostly too low. That failed our check, as it did no better between like cases than predicting no change. A defect's shift of the barrier had the measured sign in 9 of 9 cases in HSE06, as a median over sites, though 7 of those medians were under 0.1 eV. No formation energy or size of a shift was checked. The members also differ in their sites' own bonding. The cell is neutral, so any charge on the defect comes from the electrodes, whose Fermi level sets it. Every value is for this cell's 8.0 × 10¹³ defects per cm², with no correction to a lone defect. Inside the oxide that density favours smaller charges, lowers a positive defect's levels and raises a negative one's. No value has vibrations or temperature. "], "members": [{"member": "2.0 Å from the electrode's outer plane at interface 1, where O263 had two Hf and one Ta", "note": "In r²SCAN N114 has left its site, in the electrode's outer plane at interface 1, for a place 2.1 Å away and 1.5 Å from the electrode's outer plane at interface 1. So the values are of the defect together with that rearrangement. It's only metastable here: a relaxation in which the vacancy hopped or its surroundings rebonded gave a lower formation energy, of about 3.54 eV in r²SCAN.", "HSE06": 4.65, "LAK": 4.35, "r²SCAN": 4.79, "PBEsol": 5.0}, {"member": "4.1 Å from the electrode's outer plane at interface 1, in the amorphous HfO₂, where O162 had three Hf", "note": "In HSE06 and r²SCAN the bonding also changed over 5 Å from the defect (Hf223–O302, Hf255–O294, Hf299–O312 and Ta130–O142), which is particular to this model, and the bands' shifts include that dipole.", "HSE06": 5.45, "LAK": 5.92, "r²SCAN": 5.82}, {"member": "5.7 Å from the electrode's outer plane at interface 1, in the amorphous HfO₂, where O265 had three Hf", "note": "Its charge state is +1 in HSE06 and 0 in LAK and r²SCAN. It's only metastable here: a relaxation in which the vacancy hopped or its surroundings rebonded gave a lower formation energy, of about 4.76 eV in r²SCAN. In HSE06 the bonding also changed over 5 Å from the defect (Hf292–O307 and Ta130–O142), which is particular to this model, and the bands' shifts include that dipole. In LAK charge +1 is only 0.07 eV higher. In r²SCAN charge +1 is only 0.07 eV higher.", "HSE06": 6.1, "LAK": 6.49, "r²SCAN": 6.58}, {"member": "7.9 Å from the electrode's outer plane at interface 1, in the amorphous HfO₂, where O297 had four Hf", "note": "Its charge state is 0 in HSE06, LAK and r²SCAN. It's only metastable here: a relaxation in which the vacancy hopped or its surroundings rebonded gave a lower formation energy, of about 5.99 eV in r²SCAN.", "HSE06": 5.96, "LAK": 5.98, "r²SCAN": 6.18}, {"member": "9.6 Å from the electrode's outer plane at interface 2, in the amorphous HfO₂, where O264 had four Hf", "note": "Its charge state is 0 in HSE06, LAK and r²SCAN.", "HSE06": 5.79, "LAK": 5.91, "r²SCAN": 6.06}, {"member": "8.1 Å from the electrode's outer plane at interface 2, in the amorphous HfO₂, where O224 had three Hf", "note": "Its charge state is 0 in HSE06, LAK and r²SCAN. It's only metastable here: a relaxation in which the vacancy hopped or its surroundings rebonded gave a lower formation energy, of about 4.53 eV in HSE06 and about 5.44 eV in r²SCAN. In HSE06 the bonding also changed over 5 Å from the defect (Hf163–O212 and O212–Hf229), which is particular to this model, and the bands' shifts include that dipole. In HSE06 charge +1 is only 0.07 eV higher. In LAK charge +1 is as low, within 0.01 eV, and may well be the lower for a lone defect. In r²SCAN charge +1 is only 0.06 eV higher.", "HSE06": 5.68, "LAK": 5.68, "r²SCAN": 5.87}, {"member": "6.1 Å from the electrode's outer plane at interface 2, in the amorphous HfO₂, where O186 had three Hf", "note": "Its charge state is +2 in HSE06, LAK and r²SCAN. In HSE06 and r²SCAN the bonding also changed over 5 Å from the defect (6 bonds), which is particular to this model, and the bands' shifts include that dipole. By a continuum model that is good to about a factor of two, with a charge of +2 its periodic copies raise the formation energy by roughly 0.1 eV, against a lone defect's between the same electrodes.", "HSE06": 5.05, "LAK": 4.96, "r²SCAN": 5.32}, {"member": "3.8 Å from the electrode's outer plane at interface 2, in the amorphous HfO₂, where O137 had three Hf", "note": "In HSE06 and r²SCAN the bonding also changed over 5 Å from the defect (Ta130–O142 and N23–Hf206), which is particular to this model, and the bands' shifts include that dipole.", "HSE06": 4.72, "LAK": 5.0, "r²SCAN": 5.09}, {"member": "2.0 Å from the electrode's outer plane at interface 2, where O308 had two Hf and one Ta", "note": "In r²SCAN N7 has left its own site and taken the O's, so the values include that move, and the vacancy is no longer at the place given. The barrier's shift is this form's, and not the defect's in general. In r²SCAN another form, in which no atom has left its site, is 0.42 eV higher, and at this cell's density shifts it by −0.16 eV instead of −0.04.", "HSE06": 4.77, "LAK": 4.82, "r²SCAN": 5.03, "PBEsol": 5.0}], "agreement": {"margin": 0.05, "all methods": {"on_each_member's_sign": {"agree": 9, "disagree": 0}, "on_each_pair's_order": {"agree": 31, "disagree": 1, "too_close_to_tell": 4}}, "LAK against HSE06": {"on_each_member's_sign": {"agree": 9, "disagree": 0}, "on_each_pair's_order": {"agree": 32, "disagree": 1, "too_close_to_tell": 3}, "mean_difference": 0.104, "mean_absolute_difference_as_percent_of_the_mean_size": 3.6, "mean_absolute_difference_in_changes_between_members_as_percent_of_their_mean_size": 42.5}, "r²SCAN against HSE06": {"on_each_member's_sign": {"agree": 9, "disagree": 0}, "on_each_pair's_order": {"agree": 34, "disagree": 0, "too_close_to_tell": 2}, "mean_difference": 0.286, "mean_absolute_difference_as_percent_of_the_mean_size": 5.3, "mean_absolute_difference_in_changes_between_members_as_percent_of_their_mean_size": 18.1}, "PBEsol against HSE06": {"on_each_member's_sign": {"agree": 2, "disagree": 0}, "on_each_pair's_order": {"agree": 0, "disagree": 0, "too_close_to_tell": 1}, "mean_difference": 0.29, "mean_absolute_difference_as_percent_of_the_mean_size": 6.2, "mean_absolute_difference_in_changes_between_members_as_percent_of_their_mean_size": 100.0}}}, {"quantity": "the shift of the electron barrier at the nearer interface, in eV", "methods_and_checks": ["Plane-wave PAW DFT, with waves that fade out about a cutoff of 510 eV and end at 561, a shifted 2×2×1 k-mesh and 0.2 eV of Gaussian smearing, extrapolated to none. The meta-GGA r²SCAN relaxed all the atoms, and so did the screened hybrid HSE06 for a defect that was put over 3.5 Å into the oxide. The other values, with the meta-GGA LAK's and the GGA PBEsol's, are single points on r²SCAN's structures. Each functional's last run had a search for lower electronic states, and a free spin unless a note says otherwise. A hybrid gives the oxide the widest gap of these, and is the least suited to the metal. Against 10 measured barriers for electrons, in stacks with stoichiometric interfaces, HSE06 was 1.34 eV off on average (42% of their size), mostly too low. That failed our check, as it did no better between like cases than predicting no change. Against 8 measured barriers for electrons, in stacks with oxidised interfaces, HSE06 was 0.80 eV off on average (25% of their size), mostly too low. That failed our check, as it did no better between like cases than predicting no change. A defect's shift of the barrier had the measured sign in 9 of 9 cases in HSE06, as a median over sites, though 7 of those medians were under 0.1 eV. No formation energy or size of a shift was checked. The members also differ in their sites' own bonding. The cell is neutral, so any charge on the defect comes from the electrodes, whose Fermi level sets it. Every value is for this cell's 8.0 × 10¹³ defects per cm², with no correction to a lone defect. Inside the oxide that density favours smaller charges, lowers a positive defect's levels and raises a negative one's. No value has vibrations or temperature. "], "members": [{"member": "2.0 Å from the electrode's outer plane at interface 1, where O263 had two Hf and one Ta", "note": "In r²SCAN N114 has left its site, in the electrode's outer plane at interface 1, for a place 2.1 Å away and 1.5 Å from the electrode's outer plane at interface 1. So the values are of the defect together with that rearrangement. It's only metastable here: a relaxation in which the vacancy hopped or its surroundings rebonded gave a lower formation energy, of about 3.54 eV in r²SCAN.", "HSE06": -0.05, "LAK": -0.04, "r²SCAN": -0.03, "PBEsol": -0.02}, {"member": "4.1 Å from the electrode's outer plane at interface 1, in the amorphous HfO₂, where O162 had three Hf", "note": "In HSE06 and r²SCAN the bonding also changed over 5 Å from the defect (Hf223–O302, Hf255–O294, Hf299–O312 and Ta130–O142), which is particular to this model, and the bands' shifts include that dipole.", "HSE06": -0.31, "LAK": -0.26, "r²SCAN": -0.25}, {"member": "3.8 Å from the electrode's outer plane at interface 2, in the amorphous HfO₂, where O137 had three Hf", "note": "In HSE06 and r²SCAN the bonding also changed over 5 Å from the defect (Ta130–O142 and N23–Hf206), which is particular to this model, and the bands' shifts include that dipole.", "HSE06": -0.23, "LAK": -0.23, "r²SCAN": -0.22}, {"member": "2.0 Å from the electrode's outer plane at interface 2, where O308 had two Hf and one Ta", "note": "In r²SCAN N7 has left its own site and taken the O's, so the values include that move, and the vacancy is no longer at the place given. The barrier's shift is this form's, and not the defect's in general. In r²SCAN another form, in which no atom has left its site, is 0.42 eV higher, and at this cell's density shifts it by −0.16 eV instead of −0.04.", "HSE06": -0.07, "LAK": -0.05, "r²SCAN": -0.04, "PBEsol": -0.03}], "agreement": {"margin": 0.02, "all methods": {"on_each_member's_sign": {"agree": 3, "disagree": 0, "too_close_to_tell": 1}, "on_each_pair's_order": {"agree": 5, "disagree": 0, "too_close_to_tell": 1}}, "LAK against HSE06": {"on_each_member's_sign": {"agree": 4, "disagree": 0}, "on_each_pair's_order": {"agree": 5, "disagree": 0, "too_close_to_tell": 1}, "mean_difference": 0.02, "mean_absolute_difference_as_percent_of_the_mean_size": 12.1, "mean_absolute_difference_in_changes_between_members_as_percent_of_their_mean_size": 17.0}, "r²SCAN against HSE06": {"on_each_member's_sign": {"agree": 4, "disagree": 0}, "on_each_pair's_order": {"agree": 5, "disagree": 0, "too_close_to_tell": 1}, "mean_difference": 0.03, "mean_absolute_difference_as_percent_of_the_mean_size": 18.2, "mean_absolute_difference_in_changes_between_members_as_percent_of_their_mean_size": 17.0}, "PBEsol against HSE06": {"on_each_member's_sign": {"agree": 1, "disagree": 0, "too_close_to_tell": 1}, "on_each_pair's_order": {"agree": 0, "disagree": 0, "too_close_to_tell": 1}, "mean_difference": 0.035, "mean_absolute_difference_as_percent_of_the_mean_size": 58.3, "mean_absolute_difference_in_changes_between_members_as_percent_of_their_mean_size": 50.0}}}]}